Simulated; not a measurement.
{"series": "A free film of a compound in the phase monoclinic (P2₁/c) with (010) faces, 4 layers of cations thick, at its crystal's own lattice, bare", "what_changes": "the compound", "about": "These values are gathered from the members' own records, and the series may have further members that aren't given here. A pair of members is compared in the methods that have both. The methods disagree on it if two put it in opposite orders, each by more than any stated margin, and it's otherwise too close to tell if one is within that margin. Signs are counted likewise. A percentage is null where the mean size is within the margin. Agreement between methods doesn't show that they're right.", "quantities": [{"quantity": "the film's energy over the compound's usual crystal, in meV per cation", "methods_and_checks": ["Single points, in VASP unless another code is named, on r²SCAN+rVV10 structures that the learned potential PET-MAD searched, at 0 K with static nuclei. One-shot HSE06 is HSE06's energy and levels on r²SCAN+rVV10's orbitals, without self-consistency. r²SCAN+rVV10's bare surface energies, as means over Wulff shapes, against 17 measured on oxides, nearly all by calorimetry on powders: 28% off on average (our mark is 25%), and 7 are too large in size; the changes between them are 79% off (mark 50%), and 37 of 49 go the right way. This missed our marks. The measurements disagree too: monoclinic ZrO2 has 3.45 J/m² by its heat of solution (Radha et al., 2009), and 1.93 by that of adsorbing water (Drazin and Castro, 2015). r²SCAN+rVV10's shifts of the outer atoms, against 18 from diffraction on TiO2, Al2O3, MgO and ZnO: 64% off on average (our mark is 40%), and 12 are too large in size; 16 of 18 have the right sign. This missed our marks. A search with twice the effort, from another seed, found a lower form, by over 0.02 J/m², in 0 of 40 bare films that keep their phase. The largest gain was 0.00 J/m², or 0% of their mean surface energy. The records give the forms so found, but a film with no such start may have missed as much."], "members": [{"member": "HfO2", "note": "A film that we count as having left this phase is 0.86 J/m² lower in r²SCAN+rVV10. Any faces with which it leaves its phase are passed over, so its faces needn't be those that it has at other thicknesses.", "r²SCAN+rVV10": 1006.7, "r²SCAN": 901.8, "PBEsol": 854.3, "LDA": 969.1, "one-shot HSE06": 836.3, "HSE06": 833.8}, {"member": "ZrO2", "note": "It has left its phase, as it was cut. The levels' k-mesh misses the film's lowest empty level, so its electron affinity and gap aren't given.", "r²SCAN+rVV10": 584.3, "r²SCAN": 493.5, "PBEsol": 479.8, "LDA": 591.3, "one-shot HSE06": 456.2, "HSE06": 456.9}, {"member": "Hf0.5Zr0.5O2", "note": "It has left its phase, as it was cut. The levels' k-mesh misses the film's lowest empty level, so its electron affinity and gap aren't given.", "r²SCAN+rVV10": 613.4, "r²SCAN": 520.1, "PBEsol": 500.0, "LDA": 610.4, "one-shot HSE06": 475.7, "HSE06": 475.8}], "agreement": {"margin": 3.0, "all methods": {"on_each_member's_sign": {"agree": 3, "disagree": 0}, "on_each_pair's_order": {"agree": 3, "disagree": 0}}, "r²SCAN against r²SCAN+rVV10": {"on_each_member's_sign": {"agree": 3, "disagree": 0}, "on_each_pair's_order": {"agree": 3, "disagree": 0}, "mean_difference": -96.3, "mean_absolute_difference_as_percent_of_the_mean_size": 13.1, "mean_absolute_difference_in_changes_between_members_as_percent_of_their_mean_size": 3.3}, "PBEsol against r²SCAN+rVV10": {"on_each_member's_sign": {"agree": 3, "disagree": 0}, "on_each_pair's_order": {"agree": 3, "disagree": 0}, "mean_difference": -123.0, "mean_absolute_difference_as_percent_of_the_mean_size": 16.8, "mean_absolute_difference_in_changes_between_members_as_percent_of_their_mean_size": 11.3}, "LDA against r²SCAN+rVV10": {"on_each_member's_sign": {"agree": 3, "disagree": 0}, "on_each_pair's_order": {"agree": 3, "disagree": 0}, "mean_difference": -11.2, "mean_absolute_difference_as_percent_of_the_mean_size": 2.2, "mean_absolute_difference_in_changes_between_members_as_percent_of_their_mean_size": 10.6}, "one-shot HSE06 against r²SCAN+rVV10": {"on_each_member's_sign": {"agree": 3, "disagree": 0}, "on_each_pair's_order": {"agree": 3, "disagree": 0}, "mean_difference": -145.0, "mean_absolute_difference_as_percent_of_the_mean_size": 19.8, "mean_absolute_difference_in_changes_between_members_as_percent_of_their_mean_size": 10.0}, "HSE06 against r²SCAN+rVV10": {"on_each_member's_sign": {"agree": 3, "disagree": 0}, "on_each_pair's_order": {"agree": 3, "disagree": 0}, "mean_difference": -146.0, "mean_absolute_difference_as_percent_of_the_mean_size": 19.9, "mean_absolute_difference_in_changes_between_members_as_percent_of_their_mean_size": 10.8}}}]}